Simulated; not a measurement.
{"formula": "NiPt9Zn2", "space_group": "P4/mmm", "property": "plasma frequency and Fermi velocity", "method": {"name": "r²SCAN", "program": "The DFT code and BoltzTraP2 26.3.1", "known_error": "In our tests on 28 metals, its plasma frequencies missed the measured ones by 13% in the median and were mostly too high, most of all in the magnets Fe and FeSn, at 1.7 and 2.6 times the measured."}, "notes": ["BoltzTraP2 interpolated the bands from 7560 irreducible k-points. The sums over the Fermi surface are at 300 K, without spin–orbit coupling. The plasma frequency is Drude's, unscreened. All electrons are taken to have one mean free path λ, which isn't calculated. Correlations that make electrons heavier are left out.", "These are the figures of the magnetic order that is given, and can change much with that order.", "The remaining notes are on the crystal's structure and ground state.", "r²SCAN can give a metal moments that are too large, or that the real one lacks, and can choose the wrong order."], "structure": {"cell": {"a": 3.887, "c": 11.604}, "sites": [["Ni", "1a", 0, 0, 0], ["Pt", "1c", 0.5, 0.5, 0], ["Pt", "2e", 0, 0.5, 0.5], ["Pt", "2h", 0.5, 0.5, 0.332], ["Pt", "4i", 0, 0.5, 0.1637], ["Zn", "2g", 0, 0, 0.3326]], "relaxed_in": "r²SCAN", "starting_structure": "a calculated one from the Alexandria database"}, "values": {"plasma_frequency_eV": 3.99, "rms_fermi_velocity_1e5_m_per_s": 3.16, "resistivity_times_mean_free_path_1e-16_ohm_m2": 10.8, "lowest_plasma_frequency_eV": 3.61, "highest_plasma_frequency_eV": 4.17, "resistivity_times_mean_free_path_along_best_axis_1e-16_ohm_m2": 9.87, "resistivity_times_mean_free_path_along_worst_axis_1e-16_ohm_m2": 13.4}, "ground_state": {"method": "r²SCAN", "program": "dft", "energy_above_hull_meV_per_atom": 2, "magnetic_order": "antiferromagnetic"}, "notes_on_the_results": {"notes": ["The plasma frequency is 4.17 eV in the ab plane and 3.61 along c, with a root mean square of 3.99. On their own k-mesh, these sums have 0.89 states per eV and atom at the Fermi level.", "The resistivity times λ is 9.87 × 10⁻¹⁶ Ω m² in the ab plane and 13.4 along c, with a harmonic mean of 10.8."]}, "run_times": {"this_property": ["r²SCAN single point with band energies, 63 runs (24 atoms, 243 k-points, spin-polarised): from 48 s (bands at 30 k-points) to 2.9 min (bands at 243 k-points) on 16 vCPUs (AMD EPYC), summing to 2.1 h.", "BoltzTraP2, band interpolation and Boltzmann transport, 6 runs (24 atoms): from 5 s (36 bands, 30 irreducible k-points) to 74 s (38 bands, 2,669 irreducible k-points) on 4 vCPUs (Intel Xeon), summing to 2.0 min.", "BoltzTraP2, band interpolation and Boltzmann transport (24 atoms, 38 bands, 7,560 irreducible k-points): 6.0 min on 32 vCPUs (AMD EPYC).", "Together these used 37 vCPU-hours."]}}